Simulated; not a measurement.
{"formula": "Al2(Se2O5)(SeO3)2", "space_group": "Pc", "property": "refractive index and optical absorption", "method": {"name": "r²SCAN by independent particles, moved to HSE06's gap, without excitons, local fields, phonons or spin–orbit coupling", "program": "dft", "known_error": "In our tests on 54 crystals with direct gaps over 1.2 eV, it missed the refractive index measured below the gap by 3% on average, while Abbe numbers were about a quarter too high, and absorption near the edge was often only half the measured."}, "notes": ["Local fields, which are strong in a molecule or a molecular ion, would lower the index most along its bonds, and can halve the birefringence.", "Coordinates of k are in the reciprocal axes of the conventional cell.", "The remaining notes are on the crystal's structure and ground state.", "The gap in r²SCAN is typically 20 to 30% too narrow, by our tests."], "values": {"refractive_index_at_long_wavelengths": 1.85, "electronic_permittivity": 3.42, "refractive_index_at_589_nm": 1.88, "refractive_index_at_589_nm_by_polarisation": {"at 26° from a": 1.82, "along b": 1.89, "at 17° from c": 1.94}, "birefringence_at_long_wavelengths": 0.102, "birefringence_at_589_nm": 0.113, "abbe_number": 34, "onset_of_direct_absorption_at_1_per_μm_eV": 4.75, "onset_above_band_gap_eV": 0.04, "onset_of_direct_absorption_at_10_per_μm_eV": 4.89, "direct_absorption_at_589_nm_per_μm": 0, "efficiency_of_an_ideal_solar_cell_0.5_μm_thick_by_direct_absorption_percent": 0.0}, "structure": {"cell": {"a": 6.903, "b": 7.195, "c": 9.245, "beta": 99.07}, "sites": [["Al", "2a", 0, 0.2393, 0], ["Al", "2a", 0.3867, 0.254, 0.2319], ["Se", "2a", 0.0221, 0.4078, 0.7069], ["Se", "2a", 0.3152, 0.1232, 0.5393], ["Se", "2a", 0.5665, 0.3951, 0.941], ["Se", "2a", 0.8159, 0.1036, 0.2855], ["O", "2a", 0.1022, 0.2484, 0.5793], ["O", "2a", 0.1391, 0.3917, 0.1614], ["O", "2a", 0.156, 0.3643, 0.8697], ["O", "2a", 0.2409, 0.1217, 0.3598], ["O", "2a", 0.2406, 0.0998, 0.074], ["O", "2a", 0.4928, 0.3848, 0.3968], ["O", "2a", 0.5246, 0.3988, 0.1173], ["O", "2a", 0.57, 0.064, 0.261], ["O", "2a", 0.8151, 0.4325, 0.9654], ["O", "2a", 0.852, 0.1004, 0.1083], ["O", "2a", 0.8923, 0.1152, 0.8323]], "relaxed_in": "r²SCAN", "starting_structure": "a guess, made by putting other elements into another crystal's structure, and relaxing or resizing it with learned potentials"}, "ground_state": {"method": "r²SCAN", "program": "dft", "energy_above_hull_meV_per_atom": 0, "magnetic_order": "none"}, "notes_on_the_results": {"notes": ["Every transition is moved up by 1.04 eV, which makes the least direct gap 4.73 eV, as in HSE06. That is also its band gap, to within 0.02 eV.", "The transition across r²SCAN's least direct gap, at the zone-boundary point k = (0, 0.5, 0), is weak: its Kane energy 2|p|²/m is 0.03 eV, as a mean over polarisations. The first transition at that point whose mean Kane energy is 1 eV or more lies 1.28 eV higher.", "The polarisations' onsets lie close together: their spread, from where one reaches 1 per μm to where all do, is 0.02 eV.", "Up to 12 eV, the mean ε₂, smoothed by 0.1 eV, has peaks of 0.90 at 5.0 eV, 4.1 at 7.8 eV and 2.7 at 11.4 eV.", "The onsets share the error of HSE06's gap. In our tests on crystals other than halides to which it gave 4 to 6 eV, HSE06 missed 14 measured band gaps by 0.4 eV on average, nearly always too narrow, and 28 edges of absorption by as much, either way."]}, "run_times": {"this_property": ["HSE06 single point with band energies (34 atoms, 12 k-points, bands at 7 k-points): 50 s on 16 vCPUs (AMD EPYC).", "r²SCAN single point with independent-particle optics (34 atoms, 36 k-points, 235 bands, k·p interpolation between the k-points): 77 s on 16 vCPUs (Intel Xeon).", "r²SCAN single point with independent-particle optics (34 atoms, 36 k-points, 1 k-point for the optics, 58 empty bands): 28 s on 16 vCPUs (AMD EPYC).", "Together these used 41 vCPU-minutes."]}}